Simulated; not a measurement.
{"formula": "SrMn(PO4)2", "space_group": "P-3", "property": "electric field gradients and quadrupole couplings", "method": {"name": "r²SCAN+U (U = 1.7 eV on Mn)", "program": "dft", "known_error": "In our tests on 74 crystals, none a known magnet or with a U, 83 quadrupole couplings lay typically 10% from the measured ones, but small ones can be far off, and in four salts with nearly degenerate d orbitals Fe's Mössbauer splittings were mostly 1.6 to 3 times too large."}, "notes": ["The gradients are for atoms at rest. Vzz is the tensor's principal value of largest size. A coupling is the size of eQVzz/h, for the isotope's tabulated quadrupole moment Q (Stone, IAEA, INDC(NDS)-0833, 2021). A site's number counts its element's sites in the structure's order.", "The gradients are those of the magnetic state, whose order, uneven filling of the orbitals or slight distortion can give a site a gradient or an asymmetry that the structure's symmetry forbids. Where it makes a site's atoms differ, the largest is given. An NQR line leaves out the hyperfine field of that order, which would split it.", "The remaining notes are on the crystal's structure and ground state.", "In our tests on oxides, the gap in r²SCAN with a U missed measured ones by 0.5 eV on average, and was about as often too wide as too narrow.", "r²SCAN+U can choose the wrong magnetic order, or give one to a crystal that really has none."], "caution": "The crystal's structure or ground state is in some doubt; see the notes after the results.", "structure": {"cell": {"a": 4.75, "c": 7.247}, "sites": [["Sr", "1a", 0, 0, 0], ["Mn", "1b", 0, 0, 0.5], ["P", "2d", "1/3", "2/3", 0.2756], ["O", "2d", "1/3", "2/3", 0.067], ["O", "6g", 0.0504, 0.3358, 0.3415]], "relaxed_in": "r²SCAN+U (U = 1.7 eV on Mn)", "starting_structure": "a calculated one from the Alexandria database"}, "values": {"sites": {"Sr": {"Vzz_1e21_V_per_m2": 3.75, "asymmetry": 0.0, "isotope": "87Sr", "quadrupole_coupling_size_MHz": 27.7, "highest_NQR_line_MHz": 4.61}, "Mn": {"Vzz_1e21_V_per_m2": -1.19, "asymmetry": 0.0, "Vzz_axis": "along c", "isotope": "55Mn", "quadrupole_coupling_size_MHz": 9.47, "highest_NQR_line_MHz": 2.84}, "P": {"Vzz_1e21_V_per_m2": -2.57, "asymmetry": 0.0}, "O1": {"Vzz_1e21_V_per_m2": 7.18, "asymmetry": 0.0, "isotope": "17O", "quadrupole_coupling_size_MHz": 4.45, "highest_NQR_line_MHz": 1.33}, "O2": {"Vzz_1e21_V_per_m2": 10.8, "asymmetry": 0.41, "isotope": "17O", "quadrupole_coupling_size_MHz": 6.67, "highest_NQR_line_MHz": 1.94}}}, "ground_state": {"method": "r²SCAN+U", "program": "dft", "energy_above_hull_meV_per_atom": 16, "magnetic_order": "ferromagnetic", "kind_of_order_is_decided_in_this_method": false}, "notes_on_the_results": {"notes": ["By Löwdin's projections, Mn's d orbitals hold 4.88 electrons, and dxy + dx²−y² − (dxz + dyz)/2 − dz² is 0.00, with z along the axis of Vzz. These counts move charge from anions to cations, so they compare only between sites with like neighbours, and to about 0.03 electron. A positive imbalance makes Vzz more positive, but uneven p orbitals, which aren't counted, often outweigh it.", "The remaining notes are on the crystal's structure and ground state.", "The crystal lies 16 meV per atom above another structure of this formula, one from OQMD in space group C2/m.", "The magnetic order is undecided, since the lowest states are too close to rank with confidence."]}, "run_times": {"this_property": ["r²SCAN+U single point with electric field gradients (12 atoms, 294 k-points, spin-polarised): 12 s on 16 vCPUs (AMD EPYC).", "r²SCAN+U single point (12 atoms, 294 k-points, spin-polarised): 16 s on 16 vCPUs (AMD EPYC).", "Together these used 7.5 vCPU-minutes."]}}